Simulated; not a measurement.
{"formula": "Ag4RhF7", "space_group": "F-43m", "property": "electronic permittivity and Born charges", "method": {"name": "HSE06 perturbation theory, with the ions held, on the structure from r²SCAN", "program": "dft", "known_error": "In our tests of HSE06 on 19 crystals without moments, the electronic permittivity was typically 2% from the measured one, and at worst 35% too low."}, "notes": ["The indices and the reflectance, at normal incidence, hold well below the gap and above the vibrations, and the polarisability is by Clausius and Mossotti's relation.", "Tensors have x along a and y in the plane of a and b, and a Born tensor is that of the atom at its site's listed position, with a row for each direction of the field. An element's sites are numbered in the structure's order.", "The remaining notes are on the crystal's structure and ground state.", "r²SCAN puts Cu's and Ag's filled d levels too high, so such a compound's gap is typically 1 to 2 eV too narrow, and can close."], "caution": "Some of these results are doubtful; see the notes after them.", "values": {"electronic_permittivity": 2.86, "refractive_index": 1.69, "principal_refractive_indices": [1.693, 1.693, 1.693], "birefringence": 0.0, "reflectance_below_the_gap": 0.066, "electronic_polarisability_Å3_per_formula_unit": 20.2, "electronic_permittivity_tensor": [[2.86, 0, 0], [0, 2.86, 0], [0, 0, 2.86]], "born_charges_e": [{"site": "Ag", "mean": 1.35, "tensor": [[1.35, -0.05, -0.05], [-0.05, 1.35, -0.05], [-0.05, -0.05, 1.35]]}, {"site": "Rh", "mean": 3.42}, {"site": "F1", "mean": -1.37}, {"site": "F2", "mean": -1.24, "tensor": [[-2.66, 0, 0], [0, -0.53, -0.14], [0, -0.14, -0.53]]}]}, "structure": {"cell": {"a": 9.595}, "sites": [["Ag", "16e", 0.3894, 0.3894, 0.3894], ["Rh", "4a", 0, 0, 0], ["F", "4c", 0.25, 0.25, 0.25], ["F", "24f", 0.2072, 0, 0]], "relaxed_in": "r²SCAN", "starting_structure": "a calculated one, made by putting other elements into a structure from the Materials Project or the Crystallography Open Database and relaxing it with the learned potential PET-OMat"}, "ground_state": {"method": "r²SCAN", "program": "dft", "energy_above_hull_meV_per_atom": 108, "magnetic_order": "none"}, "notes_on_the_results": {"notes": ["Where the gap without exact exchange is narrow or closed, as it is here, HSE06's electronic permittivity can be far off.", "The structure's stability wasn't tested in HSE06. In r²SCAN a vibration at Γ is imaginary, at 41i cm⁻¹."]}, "run_times": {"this_property": ["HSE06 single point (12 atoms, 4×4×4 k-mesh): 13 s on 16 vCPUs (AMD EPYC).", "HSE06 DFPT permittivity and Born charges with their ground state (12 atoms, 4×4×4 k-mesh, further k-points of its own for the field's response): 68 s on 32 vCPUs (Intel Xeon).", "Together these used 40 vCPU-minutes."]}}